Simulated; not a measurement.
{"formula": "Ti6CN", "space_group": "P-31c", "property": "electron–phonon coupling and superconductivity", "method": {"name": "Harmonic phonons and their coupling to the electrons by linear response in r²SCAN, without spin–orbit coupling, and then the isotropic Eliashberg equations, with an assumed μ* of 0.13, the conventional value (arXiv:cond-mat/9604124), which we take at the phonons' root mean square energy", "program": "dft", "known_error": "In our tests on 39 superconductors it gave 0.3 to 5.5 times the measured transition temperature, and typically 1.3 times, on 20 its λ was typically 1.5 times the value inferred from experiment, and a few metals that hardly superconduct, or don't, got transitions of up to 12 K."}, "notes": ["The mesh of phonons stands for a supercell 14 Å wide. The electrons' smearing of 0.4 eV, with which the phonons were calculated, can hide a weak charge-density wave. For the sums over the Fermi surface, the phonons and their coupling were interpolated onto a much denser mesh.", "Spin fluctuations are left out, and if they are strong here they would lower the transition, or remove it.", "Our own script gets the gap at 0 K, which is Δ and not 2Δ, from the isotropic transition by Mitrović's fit, the coherence length from that gap, and the penetration depth from λ and the plasma energy, as means over directions for a crystal without defects."], "caution": "Some of these results are doubtful; see the notes after them.", "structure": {"cell": {"a": 5.178, "c": 9.72}, "sites": [["Ti", "12i", 0.0103, 0.3317, 0.1235], ["C", "2c", "1/3", "2/3", 0.25], ["N", "2b", 0, 0, 0]], "relaxed_in": "r²SCAN", "starting_structure": "a calculated one from the Alexandria database"}, "values": {"electron_phonon_coupling_lambda": 0.84, "lambda_by_the_element_that_moves": {"Ti": 0.74, "C": 0.06, "N": 0.04}, "three_lowest_branches_share_of_lambda_percent": 14, "most_strongly_coupled_share_of_the_zone_that_gives_half_of_lambda_percent": 40, "superconducting_temperature_K": 10, "superconducting_temperature_at_other_mu_star_K": {"0.10": 13, "0.16": 7.9}, "superconducting_temperature_anisotropic_K": 11, "superconducting_temperature_by_mcmillans_formula_K": 11, "superconducting_temperature_by_allen_and_dynes_formula_K": 12, "superconducting_gap_meV": 1.6, "gap_spread_percent": 18, "london_penetration_depth_nm": 150, "coherence_length_nm": 9.8, "sommerfeld_coefficient_with_phonon_enhancement_mJ_per_K2_per_mol_of_formula_units": 30, "states_of_both_spins_at_fermi_level_per_eV_per_atom": 0.86, "plasma_energy_eV": 1.8, "root_mean_square_fermi_speed_1e6_m_per_s": 0.14, "coupling_weighted_logarithmic_mean_phonon_energy_meV": 22, "coupling_weighted_root_mean_square_phonon_energy_meV": 31, "lambda_times_mean_square_phonon_energy_meV2": 780, "phonon_energy_below_which_half_of_lambda_lies_meV": 22, "highest_phonon_energy_meV": 75}, "ground_state": {"method": "r²SCAN", "program": "dft", "energy_above_hull_meV_per_atom": 58, "magnetic_order": "none"}, "notes_on_the_results": {"notes": ["The density of states is averaged over much less than 0.1 eV, and a mean over that range differs from it.", "The anisotropic transition temperature is from equations that let the gap vary over the Fermi surface, and follow the density of states away from the Fermi level. At a quarter of that temperature, the middle 90% of the states at the Fermi level have gaps of 1.54 to 1.84 meV, a spread of 18% of their mean.", "With an eighth of the points on the mesh for the Fermi surface, λ comes out within 1%, and the transition within 0.1 K. The full mesh's density of states is within 3% of the converged one. The phonons' own mesh wasn't refined. At q = (0, 0, 0.5) and q = (0.5, 0, 0.5) in the reciprocal axes of the cell that is given, where a distortion would double the primitive cell, the phonons are merely interpolated, so an instability there could be missed."]}, "run_times": {"this_property": ["r²SCAN single point (16 atoms, 48 k-points): 5 s on 4 vCPUs (AMD EPYC).", "r²SCAN single point (16 atoms, 500 k-points): 5 s on 16 vCPUs (AMD EPYC).", "r²SCAN relaxation (16 atoms, 196 k-points, 2 steps): 10 s on 16 vCPUs (Intel Xeon).", "r²SCAN DFPT electron–phonon coupling with its ground state, Boltzmann resistivity and Eliashberg equations (16 atoms, 96 k-points, 12-point q-mesh, 2,592-point fine k- and q-mesh): 70 min on 60 vCPUs (AMD EPYC).", "Together these used 70 vCPU-hours."]}}